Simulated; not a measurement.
{"material": "amorphous SiO₂/largely crystalline HfO₂ with an oxide layer of 50% Be and 50% V, at 10.9×10¹⁴ cations/cm²", "family": "thinner and thicker dipole layers between amorphous silica and largely crystalline hafnia", "design": {"dopant": "V", "codopant": "Be", "share": 50, "cations": 12}, "added_cations_1e14_per_cm2": {"Be": 5.44, "V": 5.44}, "method": "Learned potentials made this structure. NEP89 quenched the two films, and PET-MAD relaxed them, and then, with every mass set to 25 u, melted the middle of the stack at 5000 K, held it at 3200 K for 4.5 ps, cooled it to 1400 K in 9 ps and then to 100 K, and relaxed it. r²SCAN at 500 eV (PAW, Γ point, dipole correction) then relaxed it for up to 12 steps, towards 0.12 eV/Å. Atoms tagged 0 stayed where the potentials put them, and those tagged 2 moved as one body. The undoped stacks' and crystalline oxides' values were calculated beforehand in the DFT code, with the same PAW files. A threshold shift is the vacuum step of a blank, which is the same stack with a layer of HfO₂, less this stack's. The blank's layer has as many cations as this one. What HSE06 adds to the blank is taken from a blank with eight. No cell was tested for whether bonds still join the silica to the hafnia.", "check_against_measurements": "At this dose the method failed its check. With La, Al and Y, mean shifts from the blank were 0.37 V off, where predicting no shift gives 0.29, though the three came out in the measured order. From the stack with no layer, which wasn't the check's zero, they were 0.20 V off. The measured values were interpolated or scaled from other doses, and the other elements and quantities are unchecked at this one. No measured shift was compared for Be. No measured shift was compared for V.", "limits": "There is no silicon channel, gate metal or fixed charge, and the layer was put at the interface by hand. The potentials have no explicit long-range electrostatics. PET-MAD's energies favour large dipoles more than r²SCAN's do, so it probably exaggerates differences between layers. The slab's free faces can set its gap. The melt's height is fixed by an assumed volume for each oxide, which the added thickness mostly repeats.", "note": "This is one small glass. Its step scatters from glass to glass by 0.6 to 1.2 V, depending on the layer, so only the mean of many is a prediction. A state's shares are as the DFT code divides it among the atoms, and another division would give other shares.", "zero_of_the_shifts": "The blank only adds HfO₂ to HfO₂, which should shift nothing, yet its vacuum step lies 0.41 ± 0.05 V from that of the stack with no layer, for an unknown cause. So the zero of these shifts is unsure by about that much, and those from the blank were mostly more negative than the measured ones. This layer's mean shift is negative from the blank and positive from the stack with no layer, so the calculation doesn't show which way it moves a threshold.", "threshold_shift_of_all_cells_V": {"mean": -0.042, "standard_error": 0.078, "cells": 124, "mean_from_the_stack_with_no_layer": 0.357}, "r2SCAN": {"vacuum_step_hafnia_less_silica_eV": -0.996, "slab_gap_eV": 2.239, "highest_filled_state_shares": {"O": 0.95, "Si": 0.0, "Hf": 0.04, "Be": 0.0, "V": 0.0}, "lowest_empty_state_shares": {"O": 0.24, "Si": 0.0, "Hf": 0.01, "Be": 0.01, "V": 0.74}, "threshold_shift_V": -0.29, "largest_force_left_eV_per_angstrom": 0.114, "dopants": {"Be": {"effective_coordination_number": 3.13, "oxygen_bond_angstrom": 1.583, "share_of_its_oxygens_on_Si": 0.19, "share_of_its_oxygens_on_Hf": 0.44}, "V": {"effective_coordination_number": 3.92, "oxygen_bond_angstrom": 1.718, "share_of_its_oxygens_on_Si": 0.13, "share_of_its_oxygens_on_Hf": 0.39}}, "Si_O_Si_bridges": 45, "oxygens_on_one_Si": 6, "O_O_bonds": 0}, "structure_from_the_learned_potentials": {"cell_angstrom": [10.5, 10.5, 30.0], "elements": "O O Si Si Si Si O Si O O O Si O O O O O O O O Si Si Si Si O O O O O O O Si O O O O O O Si O Si O O O Si Si Si Si O O Si Si Si O O O Si O O O O O O Si Si Si O O O O O O Hf O O O Hf O Hf O O Hf Hf O Hf O O O O Hf O Hf Hf O O O O O O O O O O O O O O O O Hf O O Hf Hf O Hf O O O O Hf Hf Hf O Hf Hf Hf Hf O O O O O O Hf O O O O Hf Hf O O Hf Be V O O V O O O O V O O V O Be O O O O O Be Be O Be O Be V O V O O O O", "tags": "010000111110011101010010010000100010011011011011111011111011000100110000112111222221222122211122112221212111111212222112121212211211222112112121111111111111111111111111111111111", "positions_angstrom": [[1.488, 1.186, 6.957], [3.593, 1.501, 9.79], [5.208, 3.607, 6.302], [2.001, 6.512, 8.522], [0.108, 1.765, 7.652], [2.524, 10.424, 6.732], [10.209, 5.418, 11.207], [8.533, 1.712, 12.8], [3.153, 3.238, 11.622], [3.831, 0.658, 12.254], [7.788, 3.095, 12.375], [10.142, 4.735, 7.952], [2.964, 9.984, 8.25], [8.991, 7.361, 9.763], [4.712, 9.651, 10.262], [0.325, 2.406, 16.441], [0.076, 7.246, 5.158], [7.779, 8.408, 13.694], [6.92, 10.474, 6.17], [1.291, 7.767, 16.67], [5.449, 0.636, 6.504], [6.545, 5.991, 6.443], [4.082, 4.583, 11.501], [3.738, 6.014, 6.166], [5.057, 3.62, 7.918], [6.599, 3.742, 9.955], [7.717, 6.801, 5.687], [5.443, 2.107, 5.825], [2.614, 6.814, 5.334], [1.752, 9.341, 5.8], [2.205, 7.096, 10.017], [5.653, 4.68, 8.981], [9.348, 0.839, 7.143], [1.266, 7.563, 7.526], [7.744, 9.199, 11.094], [9.539, 5.99, 7.131], [3.376, 6.123, 7.751], [10.078, 9.822, 10.034], [8.928, 5.825, 10.308], [9.103, 8.836, 6.273], [4.308, 9.655, 11.842], [0.178, 1.765, 9.246], [10.342, 3.314, 7.172], [9.454, 1.342, 11.546], [6.913, 4.135, 11.508], [9.23, 7.217, 6.087], [2.98, 1.662, 11.28], [9.342, 2.489, 15.621], [4.454, 5.102, 9.988], [9.044, 4.685, 9.153], [0.069, 0.81, 10.544], [4.172, 0.146, 9.129], [2.49, 7.152, 11.627], [5.831, 5.499, 17.308], [7.649, 5.587, 11.29], [1.171, 7.125, 12.566], [7.176, 9.474, 12.586], [7.96, 9.428, 8.367], [1.489, 1.005, 11.299], [7.472, 0.502, 13.0], [6.523, 4.466, 5.876], [3.907, 4.44, 5.738], [3.986, 0.092, 5.984], [8.683, 8.972, 9.785], [1.427, 7.761, 5.91], [8.323, 10.082, 6.941], [5.49, 4.314, 12.27], [3.33, 5.859, 12.103], [5.176, 6.732, 5.976], [1.083, 5.178, 8.562], [6.45, 5.825, 8.094], [5.37, 0.556, 8.123], [7.432, 1.74, 20.653], [2.256, 8.202, 21.011], [7.436, 4.268, 23.02], [7.477, 0.298, 19.177], [5.856, 9.467, 19.07], [9.248, 5.671, 21.192], [7.436, 8.049, 24.399], [0.441, 6.802, 22.817], [3.936, 4.274, 23.029], [5.687, 5.385, 23.303], [3.934, 8.052, 24.404], [9.189, 8.189, 20.944], [5.686, 0.141, 23.311], [0.436, 4.273, 23.029], [9.186, 1.503, 24.791], [5.58, 0.432, 20.984], [2.185, 1.508, 24.799], [3.936, 2.804, 24.423], [5.686, 1.505, 24.789], [0.483, 7.101, 20.741], [7.467, 6.975, 20.727], [0.459, 3.26, 19.19], [2.186, 9.2, 24.836], [2.186, 3.953, 24.842], [5.736, 2.972, 20.702], [5.75, 2.803, 17.588], [9.182, 3.948, 24.841], [0.439, 9.527, 23.019], [3.928, 1.555, 22.836], [8.861, 3.998, 15.167], [2.184, 6.758, 24.782], [3.838, 3.203, 19.043], [7.434, 1.55, 22.834], [0.321, 0.658, 18.96], [2.622, 5.685, 14.865], [7.671, 8.231, 18.973], [9.297, 6.366, 13.8], [5.637, 4.47, 19.226], [9.174, 2.932, 21.02], [3.924, 6.803, 22.818], [9.228, 9.596, 19.463], [0.438, 8.05, 24.404], [5.688, 9.196, 24.831], [2.186, 0.146, 23.317], [7.436, 9.523, 23.012], [3.027, 2.096, 16.59], [3.391, 0.85, 19.091], [3.934, 9.528, 23.019], [2.205, 9.662, 19.581], [0.436, 2.803, 24.423], [3.947, 1.89, 20.758], [9.187, 6.753, 24.771], [0.412, 1.868, 20.709], [9.186, 5.384, 23.303], [2.186, 5.39, 23.308], [4.008, 7.1, 20.709], [5.116, 0.312, 17.484], [5.689, 3.95, 24.842], [7.745, 2.993, 18.995], [2.094, 0.402, 21.176], [5.684, 6.756, 24.769], [0.438, 1.555, 22.836], [7.436, 2.801, 24.419], [2.189, 5.682, 21.18], [9.245, 0.399, 21.107], [9.185, 9.194, 24.829], [0.478, 5.762, 19.261], [9.253, 4.416, 19.551], [9.188, 0.14, 23.312], [5.642, 5.68, 21.163], [7.434, 6.797, 22.815], [2.141, 4.466, 19.51], [1.794, 3.071, 16.594], [0.134, 5.719, 12.865], [0.265, 5.792, 15.835], [5.596, 9.219, 12.687], [5.296, 6.894, 16.567], [3.17, 8.55, 12.027], [0.524, 8.602, 19.25], [5.803, 8.188, 20.706], [5.697, 6.908, 14.909], [9.14, 5.521, 15.98], [8.08, 7.074, 15.993], [2.192, 2.98, 20.987], [4.288, 1.765, 17.694], [10.235, 8.85, 14.676], [9.24, 7.901, 14.029], [8.275, 1.854, 16.611], [3.616, 6.95, 16.845], [7.43, 5.501, 19.407], [2.092, 4.497, 17.22], [6.127, 8.335, 17.211], [7.824, 8.102, 17.316], [0.458, 1.096, 17.442], [1.021, 10.414, 16.624], [7.294, 2.392, 17.632], [3.925, 5.688, 19.276], [7.113, 7.424, 14.751], [2.108, 6.045, 16.297], [9.411, 1.776, 14.16], [0.182, 8.984, 16.303], [0.76, 4.374, 13.422], [3.916, 8.682, 19.167], [9.026, 4.986, 17.518], [9.185, 9.077, 17.27]]}, "structure_after_r2SCAN": {"cell_angstrom": [10.5, 10.5, 30.0], "elements": "O O Si Si Si Si O Si O O O Si O O O O O O O O Si Si Si Si O O O O O O O Si O O O O O O Si O Si O O O Si Si Si Si O O Si Si Si O O O Si O O O O O O Si Si Si O O O O O O Hf O O O Hf O Hf O O Hf Hf O Hf O O O O Hf O Hf Hf O O O O O O O O O O O O O O O O Hf O O Hf Hf O Hf O O O O Hf Hf Hf O Hf Hf Hf Hf O O O O O O Hf O O O O Hf Hf O O Hf Be V O O V O O O O V O O V O Be O O O O O Be Be O Be O Be V O V O O O O", "tags": "010000111110011101010010010000100010011011011011111011111011000100110000112111222221222122211122112221212111111212222112121212211211222112112121111111111111111111111111111111111", "positions_angstrom": [[1.488, 1.186, 6.957], [3.602, 1.514, 9.776], [5.208, 3.607, 6.302], [2.001, 6.512, 8.522], [0.108, 1.765, 7.652], [2.524, 10.424, 6.732], [10.091, 5.419, 11.366], [8.577, 1.937, 12.839], [3.123, 3.277, 11.59], [3.811, 0.715, 12.246], [7.796, 3.276, 12.378], [10.142, 4.735, 7.952], [2.964, 9.984, 8.25], [9.024, 7.435, 9.835], [4.712, 9.672, 10.273], [0.288, 3.016, 16.462], [0.076, 7.246, 5.158], [7.798, 8.678, 13.691], [6.92, 10.474, 6.17], [1.274, 8.444, 16.757], [5.449, 0.636, 6.504], [6.545, 5.991, 6.443], [4.04, 4.626, 11.483], [3.738, 6.014, 6.166], [5.057, 3.62, 7.918], [6.589, 3.762, 9.971], [7.717, 6.801, 5.687], [5.443, 2.107, 5.825], [2.614, 6.814, 5.334], [1.752, 9.341, 5.8], [2.242, 7.149, 9.984], [5.653, 4.68, 8.981], [9.348, 0.839, 7.143], [1.266, 7.563, 7.526], [7.717, 9.355, 11.082], [9.539, 5.99, 7.131], [3.376, 6.123, 7.751], [10.043, 9.917, 10.079], [8.919, 5.883, 10.348], [9.103, 8.836, 6.273], [4.318, 9.723, 11.854], [0.159, 1.814, 9.245], [10.342, 3.314, 7.172], [9.52, 1.518, 11.612], [6.87, 4.246, 11.504], [9.23, 7.217, 6.087], [2.972, 1.7, 11.255], [9.322, 3.004, 15.616], [4.444, 5.122, 9.974], [9.074, 4.747, 9.188], [0.052, 0.898, 10.569], [4.172, 0.146, 9.129], [2.499, 7.221, 11.592], [5.75, 6.1, 17.376], [7.559, 5.706, 11.229], [1.109, 7.309, 12.407], [7.192, 9.703, 12.57], [7.96, 9.428, 8.367], [1.496, 1.027, 11.275], [7.523, 0.714, 13.003], [6.523, 4.466, 5.876], [3.907, 4.44, 5.738], [3.986, 0.092, 5.984], [8.676, 9.038, 9.807], [1.427, 7.761, 5.91], [8.323, 10.082, 6.941], [5.445, 4.392, 12.266], [3.244, 5.879, 12.084], [5.176, 6.732, 5.976], [1.083, 5.178, 8.562], [6.45, 5.825, 8.094], [5.37, 0.556, 8.123], [7.387, 2.296, 20.679], [2.185, 8.783, 21.046], [7.374, 4.849, 23.044], [7.417, 0.822, 19.221], [5.802, 10.036, 19.106], [9.193, 6.251, 21.211], [7.375, 8.63, 24.423], [0.379, 7.383, 22.841], [3.874, 4.855, 23.053], [5.625, 5.966, 23.327], [3.872, 8.633, 24.428], [9.114, 8.768, 20.978], [5.625, 0.722, 23.335], [0.374, 4.854, 23.053], [9.124, 2.084, 24.815], [5.509, 1.002, 21.002], [2.123, 2.089, 24.823], [3.874, 3.385, 24.447], [5.624, 2.086, 24.813], [0.411, 7.664, 20.763], [7.413, 7.523, 20.75], [0.411, 3.812, 19.205], [2.124, 9.781, 24.86], [2.124, 4.534, 24.866], [5.691, 3.542, 20.704], [5.723, 3.389, 17.654], [9.121, 4.529, 24.865], [0.377, 10.108, 23.043], [3.867, 2.136, 22.86], [8.906, 4.505, 15.106], [2.123, 7.339, 24.806], [3.77, 3.791, 19.06], [7.373, 2.131, 22.858], [0.294, 1.214, 18.956], [2.396, 6.501, 14.873], [7.623, 8.75, 18.985], [9.386, 6.745, 13.891], [5.532, 5.071, 19.266], [9.137, 3.513, 21.081], [3.862, 7.384, 22.842], [9.17, 10.145, 19.488], [0.376, 8.631, 24.428], [5.626, 9.777, 24.855], [2.124, 0.727, 23.34], [7.374, 10.104, 23.036], [2.986, 2.717, 16.61], [3.313, 1.448, 19.114], [3.873, 10.108, 23.043], [2.139, 10.237, 19.623], [0.374, 3.384, 24.447], [3.895, 2.473, 20.783], [9.126, 7.334, 24.795], [0.365, 2.438, 20.734], [9.124, 5.965, 23.327], [2.124, 5.971, 23.332], [3.94, 7.698, 20.744], [5.042, 0.902, 17.532], [5.627, 4.531, 24.866], [7.779, 3.455, 19.033], [2.031, 0.98, 21.204], [5.622, 7.337, 24.793], [0.376, 2.136, 22.86], [7.374, 3.382, 24.443], [2.108, 6.264, 21.195], [9.205, 0.97, 21.113], [9.123, 9.774, 24.853], [0.394, 6.326, 19.265], [9.193, 4.95, 19.582], [9.126, 0.721, 23.336], [5.566, 6.26, 21.184], [7.373, 7.378, 22.839], [2.068, 5.044, 19.53], [1.754, 3.702, 16.588], [0.123, 5.955, 12.943], [0.126, 6.444, 16.138], [5.626, 9.422, 12.71], [5.227, 7.478, 16.6], [3.252, 8.556, 12.058], [0.462, 9.162, 19.287], [5.756, 8.754, 20.726], [5.615, 7.423, 14.938], [9.049, 5.997, 16.045], [7.99, 7.54, 16.05], [2.138, 3.566, 21.011], [4.234, 2.368, 17.722], [10.202, 9.29, 14.651], [9.263, 8.267, 14.052], [8.226, 2.42, 16.61], [3.558, 7.552, 16.913], [7.366, 6.013, 19.461], [2.06, 5.124, 17.213], [6.074, 8.912, 17.223], [7.755, 8.629, 17.347], [0.401, 1.705, 17.455], [0.81, 11.054, 16.506], [7.27, 2.972, 17.653], [3.842, 6.287, 19.308], [7.062, 7.847, 14.796], [2.009, 6.732, 16.375], [9.393, 2.155, 14.216], [0.086, 9.561, 16.281], [0.847, 4.737, 13.655], [3.857, 9.276, 19.214], [8.814, 5.353, 17.527], [9.107, 9.596, 17.256]]}, "run_times": ["melt and quench of 2 cells with the learned potential PET-MAD, 64 runs (177 atoms): 2,160 to 5,797 s each on 4 vCPUs (AMD EPYC, Intel Xeon).", "r²SCAN relaxation, 128 runs (177 atoms): 133 to 955 s each on 16 vCPUs (AMD EPYC, Intel Xeon).", "HSE06 single point, 4 runs (177 atoms): 702 to 1,275 s each on 16 vCPUs (AMD EPYC, Intel Xeon)."]}